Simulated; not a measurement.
{"formula": "FrRuS2", "space_group": "Immm", "property": "band gap", "method": {"name": "HSE06, without phonons or spin–orbit coupling", "program": "dft", "known_error": "In our one test on a magnet of a 4d or 5d metal HSE06's gap was about 2 eV wider than the measured one, and in 44 magnetic insulators of 3d metals it missed by 0.7 eV on average."}, "notes": ["Whether the gap is direct is judged in the zone of the magnetic cell, which is twice as large as the crystal's primitive cell and folds its bands.", "Spin–orbit coupling, which is left out, may change this gap.", "An atomic sphere holds only a third to three quarters of a 4d or 5d ion's spin.", "The remaining notes are on the crystal's structure and ground state.", "Nearly all the compounds of Fr from which the hull is built are copies of like elements' compounds, so a missing competing phase is likelier than usual.", "The magnetic orders were compared without spin–orbit coupling, which is strong on Ru, and can change which is lowest.", "r²SCAN+rVV10 can choose the wrong magnetic order, or give one to a crystal that really has none."], "caution": "Some of these results are doubtful; see the notes after them.", "structure": {"cell": {"a": 5.419, "b": 7.121, "c": 12.092}, "sites": [["Fr", "4i", 0, 0, 0.3322], ["Ru", "4e", 0.2494, 0, 0], ["S", "4g", 0, 0.2528, 0], ["S", "4j", 0.5, 0, 0.1493]], "relaxed_in": "r²SCAN+rVV10", "starting_structure": "a guess, made by putting other elements into another crystal's structure, with its cell estimated from like compounds, by learned potentials and a fit to DFT's volumes"}, "values": {"band_gap_eV": 0.98, "gap_type": "indirect", "least_direct_gap_eV": 1.19, "band_gap_with_spin_orbit_eV": null, "sizes_of_the_largest_moments_within_atomic_spheres_μB": {"Ru": 1.25}}, "ground_state": {"method": "r²SCAN+rVV10", "program": "dft", "energy_above_hull_meV_per_atom": 69, "band_gap_eV": 0.18, "band_gap_with_spin_orbit_eV": 0.18, "magnetic_order": "antiferromagnetic"}, "notes_on_the_results": {"notes": ["HSE06 can hold up moments and open a false gap in a compound of a 4d or 5d metal that is really a metal, as many ruthenates and molybdates are.", "HSE06 with spin–orbit coupling isn't set up here for magnets. The change that the coupling makes in r²SCAN+rVV10 would leave a gap of 0.98 eV, but what it does to this partly filled shell there needn't hold in HSE06.", "The remaining notes are on the crystal's structure and ground state.", "Calculated moments can open a gap as narrow as this crystal's in one that is really a metal, as r²SCAN's do in TaSe₂, though a real gap may also be wider."]}, "run_times": {"this_property": ["HSE06 single point with band energies, 3 runs (16 atoms, 15 k-points, spin-polarised): from 49 s (bands at 3 k-points) to 99 s (bands at 14 k-points) on 32 vCPUs (Intel Xeon), summing to 3.5 min.", "PBEsol+U single point, 2 runs (16 atoms, 5 k-points, spin-polarised): 20 to 21 s each on 4 vCPUs (Intel Xeon).", "PBEsol+U search for the lowest filling of the orbitals (16 atoms, 5 k-points, spin-polarised, light settings): 14 s on 4 vCPUs (Intel Xeon).", "Together these used 2.0 vCPU-hours."]}}